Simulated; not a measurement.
{"material": "amorphous SnO₂ on monolayer MoS₂", "family": "amorphous insulators on monolayer channels", "design": {"channel": "MoS2", "host": "Sn", "guest": "Sn", "share": 0.3, "nitrogen": 0}, "what": "one periodic stack of amorphous SnO₂ and monolayer MoS₂, with two interfaces", "formula": "Mo12Sn40H8O84S24", "method": "A stack is periodic, with one perfect trigonal prismatic sheet of 12 formula units between the two faces of a film of the insulator. The film was melted and quenched alone by the learned potential PET-MAD, with every mass set to 25 u, and four hydrogens on each face, which extra anions balance (two H₂O in an oxide). Restraints kept it within 21 Å, the anions apart, and each hydrogen on an anion near its face. That potential, with D3's dispersion, laid the sheet on the film and set the stack's height. Then r²SCAN+rVV10 relaxed its atoms for up to about eight steps at Γ, and r²SCAN at one other k-point lined up the sheet and the film's middle by the potentials at their atoms. The insulator's edges are medians over 6 cells of the glass alone, which PET-MAD quenched and r²SCAN relaxed. They are from PBE0 with 1/ε∞ of exact exchange, in one snapshot of PET-MAD's zero-point and 300 K vibrations. The sheet is cut from the 2H crystal, as r²SCAN+rVV10 relaxes that. Its edges are the free sheet's in HSE06, each moved as spin–orbit coupling moves r²SCAN's. The code is our DFT code, but for the crystal, the spin–orbit shifts and the glass's ε∞, which are VASP's.", "check_against_measurements": {"summary": "This method failed its check, against 20 barriers for holes by photoemission on MoS₂ and WS₂ of one or more layers. A change of insulator was 1.31 eV off (root mean square), where 0.5 was allowed and predicting no change gives 1.28. The values were 1.0 eV off, and the worst, one each of TiO₂ and ZnO, 2.5 eV. Three changes of channel on silica were 0.95 eV off, against 0.57. Six conduction edges by internal photoemission were from 0.4 eV too low to 1.4 eV too high. These figures are from before hydrogen was tethered to the anions in the melt. The channel's gap, which the barrier for electrons subtracts, is unchecked, as are the density, the permittivity and the bonds.", "properties": {}}, "caveats": ["The barriers rest on the dipoles of the film's faces, which the potential and the assumed amount of hydrogen set, and the standard errors leave that out. The potential feels no long-range field, and nothing keeps a film unpolarised. So a stack's barriers are for the film's middle, between faces whose own can differ by 2 eV. An insulator that is grown on a sheet may meet it quite differently, and its screening of the sheet's gap isn't included.", "A stack has a gap if r²SCAN gives it over 0.3 eV at its one k-point. The others are averaged in, and the mean is unsound if they are the majority.", "By our own rule, a cell is partly crystallised if its cations' strongest Bragg peak is over half a perfect crystal's. Glassy ones have 0.15 to 0.4 of it, and some lie between.", "The hybrid's gaps of these glasses can miss those of real films by about 2 eV either way. Silica's is 9.9 eV against a measured 8.9 (Afanas'ev and Stesmans, 2000).", "The quick quench leaves defects in some films, such as molecules of water, or silicon with under four anions."], "this_stack": {"electron_barrier_ev": -1.356, "hole_barrier_ev": 2.156, "r2scan_gap_at_one_k_point_ev": 0.905}, "mean_of_all_stacks": {"electron_barrier_ev": -1.781, "hole_barrier_ev": 2.582, "percent_with_a_gap": 81.25}, "partly_crystallised": false, "strongest_bragg_peak_of_the_cations": 0.372, "closest_pair_across_without_hydrogen": {"atoms": "S–Sn", "angstrom": 2.69}, "hydrogens_on_no_anion": 0, "oxygens_with_two_or_more_hydrogens": 0, "quench_ps": 15.3, "structure_from_learned_potential": {"lattice_angstrom": [[11.0, 0.0, 0.0], [-5.5, 9.526, 0.0], [0.0, 0.0, 26.516]], "sites_fractional": [["Mo", 0.1774, 0.67, 0.0572], ["S", 0.8439, 0.3365, 0.9986], ["S", 0.8444, 0.3377, 0.1158], ["Mo", 0.3447, 0.0039, 0.0575], ["S", 0.0112, 0.6705, 0.9982], ["S", 0.0101, 0.6711, 0.1155], ["Mo", 0.1775, 0.1704, 0.0568], ["S", 0.8433, 0.8369, 0.9974], ["S", 0.8408, 0.8359, 0.1142], ["Mo", 0.3439, 0.5031, 0.0566], ["S", 0.0104, 0.1707, 0.9981], ["S", 0.0095, 0.1689, 0.1154], ["Mo", 0.5097, 0.8365, 0.057], ["S", 0.1768, 0.5032, 0.9984], ["S", 0.1775, 0.503, 0.1155], ["Mo", 0.5113, 0.3374, 0.0571], ["S", 0.1781, 0.0041, 0.9989], ["S", 0.1772, 0.0044, 0.1154], ["Mo", 0.6759, 0.6695, 0.056], ["S", 0.3445, 0.3366, 0.9982], ["S", 0.3446, 0.3377, 0.1153], ["Mo", 0.8422, 0.003, 0.0563], ["S", 0.5092, 0.6704, 0.9978], ["S", 0.5102, 0.6699, 0.1153], ["Mo", 0.6776, 0.1706, 0.0574], ["S", 0.3437, 0.837, 0.9988], ["S", 0.344, 0.8366, 0.1162], ["Mo", 0.8442, 0.5034, 0.0569], ["S", 0.512, 0.171, 0.9993], ["S", 0.5114, 0.1717, 0.1161], ["Mo", 0.0099, 0.8372, 0.0566], ["S", 0.6777, 0.5027, 0.998], ["S", 0.6781, 0.5048, 0.1153], ["Mo", 0.0101, 0.3367, 0.0571], ["S", 0.6754, 0.0037, 0.9982], ["S", 0.6767, 0.0031, 0.1156], ["O", 0.7295, 0.9425, 0.5646], ["O", 0.6742, 0.0344, 0.4412], ["O", 0.3239, 0.4334, 0.5906], ["O", 0.6316, 0.7704, 0.4562], ["O", 0.184, 0.5891, 0.5739], ["O", 0.3405, 0.7835, 0.4819], ["Sn", 0.2391, 0.3959, 0.405], ["Sn", 0.2156, 0.7814, 0.7293], ["Sn", 0.2956, 0.3157, 0.2919], ["Sn", 0.4924, 0.5737, 0.7124], ["Sn", 0.0681, 0.958, 0.4497], ["O", 0.8591, 0.6475, 0.3103], ["O", 0.26, 0.9634, 0.4518], ["Sn", 0.5968, 0.0345, 0.5797], ["O", 0.5384, 0.9165, 0.2669], ["O", 0.2148, 0.9685, 0.699], ["Sn", 0.4216, 0.6576, 0.4763], ["O", 0.3522, 0.1728, 0.3217], ["O", 0.093, 0.8093, 0.6047], ["O", 0.3866, 0.9051, 0.771], ["O", 0.85, 0.3833, 0.4979], ["Sn", 0.4664, 0.3, 0.3813], ["O", 0.3193, 0.6136, 0.4091], ["Sn", 0.7132, 0.2231, 0.4561], ["Sn", 0.8375, 0.7466, 0.7555], ["Sn", 0.0521, 0.9039, 0.8429], ["O", 0.5465, 0.1627, 0.8399], ["Sn", 0.2072, 0.752, 0.4188], ["Sn", 0.9139, 0.0909, 0.7571], ["O", 0.0763, 0.5972, 0.3727], ["O", 0.3314, 0.8836, 0.3616], ["O", 0.4613, 0.2171, 0.7409], ["O", 0.2871, 0.6096, 0.2864], ["Sn", 0.3539, 0.671, 0.6252], ["O", 0.4225, 0.8367, 0.5762], ["O", 0.0636, 0.0272, 0.3075], ["Sn", 0.8896, 0.6574, 0.6291], ["O", 0.9977, 0.8756, 0.2035], ["O", 0.144, 0.3332, 0.3285], ["Sn", 0.0326, 0.0499, 0.236], ["O", 0.4132, 0.3779, 0.6794], ["O", 0.6968, 0.2707, 0.6987], ["O", 0.7987, 0.0602, 0.3403], ["O", 0.6523, 0.0053, 0.6493], ["O", 0.6509, 0.4721, 0.6228], ["O", 0.9361, 0.2877, 0.7297], ["O", 0.6401, 0.4264, 0.3428], ["O", 0.6659, 0.7841, 0.346], ["Sn", 0.9382, 0.2637, 0.354], ["O", 0.3337, 0.0069, 0.9139], ["O", 0.8044, 0.4107, 0.7905], ["O", 0.2966, 0.9814, 0.5531], ["O", 0.2943, 0.525, 0.6807], ["O", 0.569, 0.1238, 0.5179], ["O", 0.9219, 0.5175, 0.6662], ["Sn", 0.8283, 0.2063, 0.6648], ["O", 0.3118, 0.4441, 0.4801], ["O", 0.0022, 0.7084, 0.743], ["Sn", 0.3839, 0.1247, 0.4968], ["O", 0.8565, 0.7867, 0.6792], ["O", 0.5529, 0.7081, 0.6506], ["O", 0.2529, 0.0451, 0.8184], ["Sn", 0.1914, 0.9597, 0.3288], ["O", 0.4108, 0.4448, 0.3534], ["O", 0.4132, 0.2953, 0.5359], ["O", 0.9182, 0.56, 0.5668], ["Sn", 0.9704, 0.3989, 0.5665], ["O", 0.4573, 0.134, 0.6268], ["O", 0.298, 0.7898, 0.6636], ["Sn", 0.5478, 0.3038, 0.6711], ["O", 0.9127, 0.3917, 0.3038], ["O", 0.0756, 0.8492, 0.3879], ["Sn", 0.2027, 0.3206, 0.6574], ["O", 0.9602, 0.1573, 0.828], ["Sn", 0.2113, 0.2844, 0.5349], ["O", 0.1631, 0.7972, 0.8547], ["Sn", 0.7114, 0.913, 0.2808], ["O", 0.081, 0.689, 0.4843], ["O", 0.205, 0.2328, 0.2265], ["O", 0.5342, 0.235, 0.4401], ["O", 0.0223, 0.9792, 0.7711], ["O", 0.2824, 0.2337, 0.4165], ["O", 0.6925, 0.7377, 0.2507], ["O", 0.7963, 0.7571, 0.591], ["O", 0.8935, 0.0587, 0.6789], ["O", 0.0301, 0.3305, 0.6323], ["O", 0.9361, 0.0121, 0.4247], ["O", 0.795, 0.3089, 0.3876], ["Sn", 0.6411, 0.2239, 0.776], ["O", 0.9167, 0.8048, 0.494], ["Sn", 0.7537, 0.8799, 0.64], ["Sn", 0.867, 0.5834, 0.4933], ["O", 0.7769, 0.2385, 0.5944], ["O", 0.8576, 0.0549, 0.2359], ["Sn", 0.7423, 0.927, 0.4034], ["O", 0.5045, 0.8753, 0.8555], ["O", 0.6588, 0.5651, 0.7361], ["O", 0.8672, 0.7409, 0.829], ["O", 0.749, 0.8763, 0.7617], ["O", 0.4542, 0.6743, 0.7642], ["O", 0.4888, 0.4601, 0.2596], ["O", 0.0369, 0.3114, 0.4188], ["O", 0.0353, 0.2853, 0.5299], ["O", 0.0323, 0.0073, 0.8996], ["Sn", 0.9521, 0.4889, 0.7393], ["Sn", 0.7354, 0.7853, 0.5224], ["Sn", 0.5295, 0.4842, 0.5685], ["O", 0.805, 0.5646, 0.4238], ["O", 0.1508, 0.5924, 0.7595], ["Sn", 0.3512, 0.8103, 0.2942], ["Sn", 0.2425, 0.0106, 0.6239], ["O", 0.2278, 0.877, 0.2684], ["O", 0.5177, 0.6577, 0.5437], ["Sn", 0.8685, 0.5179, 0.361], ["Sn", 0.6617, 0.6058, 0.3081], ["Sn", 0.214, 0.773, 0.5451], ["O", 0.6954, 0.0726, 0.765], ["Sn", 0.3866, 0.9667, 0.8469], ["O", 0.1716, 0.1034, 0.504], ["O", 0.1555, 0.2242, 0.7262], ["Sn", 0.2435, 0.1141, 0.7506], ["O", 0.1818, 0.1566, 0.6128], ["Sn", 0.5639, 0.8696, 0.786], ["O", 0.682, 0.5677, 0.516], ["H", 0.2244, 0.56, 0.3142], ["H", 0.4864, 0.5155, 0.2316], ["H", 0.9124, 0.8026, 0.2193], ["H", 0.995, 0.4496, 0.2837], ["H", 0.1237, 0.7066, 0.8383], ["H", 0.9358, 0.2289, 0.834], ["H", 0.3793, 0.1078, 0.915], ["H", 0.0009, 0.0671, 0.884]]}, "structure_after_r2scan": {"lattice_angstrom": [[11.0, 0.0, 0.0], [-5.5, 9.526, 0.0], [0.0, 0.0, 26.516]], "sites_fractional": [["Mo", 0.1752, 0.6104, 0.0684], ["S", 0.8418, 0.2764, 0.0097], ["S", 0.8411, 0.2771, 0.1277], ["Mo", 0.3416, 0.9429, 0.0682], ["S", 0.0082, 0.6103, 0.0096], ["S", 0.0082, 0.6101, 0.1275], ["Mo", 0.1767, 0.1094, 0.0686], ["S", 0.8408, 0.7763, 0.0094], ["S", 0.8386, 0.7725, 0.127], ["Mo", 0.3407, 0.4421, 0.0682], ["S", 0.0078, 0.1098, 0.0107], ["S", 0.0094, 0.1109, 0.1263], ["Mo", 0.5078, 0.7761, 0.0687], ["S", 0.1742, 0.4432, 0.0094], ["S", 0.176, 0.4452, 0.1273], ["Mo", 0.5089, 0.2761, 0.0679], ["S", 0.1742, 0.9427, 0.0097], ["S", 0.1761, 0.9424, 0.1273], ["Mo", 0.674, 0.6086, 0.068], ["S", 0.3413, 0.2754, 0.009], ["S", 0.3443, 0.2768, 0.1267], ["Mo", 0.8396, 0.9408, 0.0691], ["S", 0.5071, 0.6095, 0.0094], ["S", 0.5071, 0.608, 0.1273], ["Mo", 0.6754, 0.1092, 0.0688], ["S", 0.342, 0.7767, 0.0094], ["S", 0.3413, 0.7768, 0.1275], ["Mo", 0.8415, 0.443, 0.0685], ["S", 0.5092, 0.109, 0.0093], ["S", 0.5083, 0.1097, 0.1272], ["Mo", 0.0077, 0.7767, 0.0686], ["S", 0.6755, 0.4428, 0.0091], ["S", 0.6744, 0.4425, 0.127], ["Mo", 0.0086, 0.2787, 0.0689], ["S", 0.6748, 0.9421, 0.0098], ["S", 0.6735, 0.9419, 0.128], ["O", 0.7303, 0.9559, 0.5593], ["O", 0.6481, 0.0459, 0.4298], ["O", 0.3304, 0.4455, 0.5874], ["O", 0.6195, 0.7756, 0.4519], ["O", 0.1887, 0.6043, 0.5736], ["O", 0.3513, 0.8049, 0.4821], ["Sn", 0.2297, 0.4085, 0.4032], ["Sn", 0.2178, 0.7993, 0.7324], ["Sn", 0.2837, 0.3341, 0.2905], ["Sn", 0.4949, 0.5859, 0.7086], ["Sn", 0.0576, 0.9704, 0.449], ["O", 0.856, 0.6676, 0.3041], ["O", 0.2403, 0.9591, 0.449], ["Sn", 0.5993, 0.0468, 0.5754], ["O", 0.5425, 0.9564, 0.2747], ["O", 0.2213, 0.9874, 0.6975], ["Sn", 0.4198, 0.6685, 0.4772], ["O", 0.3725, 0.2056, 0.3182], ["O", 0.0948, 0.8195, 0.6034], ["O", 0.4058, 0.9329, 0.7648], ["O", 0.8429, 0.3907, 0.4939], ["Sn", 0.4641, 0.326, 0.3793], ["O", 0.3067, 0.6265, 0.4105], ["Sn", 0.704, 0.2352, 0.4517], ["Sn", 0.8402, 0.7563, 0.7507], ["Sn", 0.0618, 0.9257, 0.8362], ["O", 0.5596, 0.1803, 0.8366], ["Sn", 0.2157, 0.7582, 0.4188], ["Sn", 0.922, 0.1044, 0.7516], ["O", 0.0731, 0.6276, 0.3694], ["O", 0.3164, 0.9017, 0.3619], ["O", 0.4698, 0.2362, 0.7379], ["O", 0.294, 0.6484, 0.2792], ["Sn", 0.3537, 0.6914, 0.6264], ["O", 0.4216, 0.8532, 0.5763], ["O", 0.1136, 0.1202, 0.2979], ["Sn", 0.8915, 0.6689, 0.6257], ["O", 0.0001, 0.9157, 0.2149], ["O", 0.1434, 0.3802, 0.3263], ["Sn", 0.0346, 0.1059, 0.2271], ["O", 0.4155, 0.3893, 0.6769], ["O", 0.6983, 0.2795, 0.6932], ["O", 0.8189, 0.0782, 0.3423], ["O", 0.6537, 0.0168, 0.6452], ["O", 0.6527, 0.4852, 0.6184], ["O", 0.9415, 0.2995, 0.7243], ["O", 0.64, 0.4622, 0.3447], ["O", 0.6641, 0.8045, 0.3442], ["Sn", 0.9366, 0.2889, 0.3504], ["O", 0.304, 0.9594, 0.9072], ["O", 0.8099, 0.4252, 0.7836], ["O", 0.2906, 0.9921, 0.5495], ["O", 0.2964, 0.537, 0.6777], ["O", 0.5638, 0.1319, 0.5136], ["O", 0.9212, 0.5196, 0.6582], ["Sn", 0.8305, 0.216, 0.6603], ["O", 0.3158, 0.4556, 0.4763], ["O", 0.9977, 0.7139, 0.7311], ["Sn", 0.3763, 0.1301, 0.4923], ["O", 0.8542, 0.7968, 0.6741], ["O", 0.5537, 0.7237, 0.6484], ["O", 0.2669, 0.0755, 0.8169], ["Sn", 0.1973, 0.007, 0.3271], ["O", 0.3993, 0.4632, 0.3533], ["O", 0.417, 0.3074, 0.531], ["O", 0.921, 0.5714, 0.563], ["Sn", 0.9741, 0.4139, 0.5647], ["O", 0.4583, 0.1461, 0.6231], ["O", 0.2968, 0.806, 0.6651], ["Sn", 0.5512, 0.3169, 0.6667], ["O", 0.9013, 0.4114, 0.3006], ["O", 0.0446, 0.9224, 0.3768], ["Sn", 0.2076, 0.3342, 0.6534], ["O", 0.9684, 0.1593, 0.8231], ["Sn", 0.2163, 0.2989, 0.533], ["O", 0.1705, 0.8151, 0.8206], ["Sn", 0.7118, 0.9427, 0.2804], ["O", 0.0868, 0.6804, 0.4822], ["O", 0.2028, 0.2956, 0.2211], ["O", 0.524, 0.2449, 0.4359], ["O", 0.0327, 0.994, 0.7657], ["O", 0.2711, 0.2423, 0.4101], ["O", 0.6967, 0.7724, 0.2482], ["O", 0.7961, 0.7685, 0.5853], ["O", 0.8957, 0.0685, 0.6734], ["O", 0.0333, 0.3392, 0.628], ["O", 0.8796, 0.9828, 0.4539], ["O", 0.7949, 0.3331, 0.3852], ["Sn", 0.6476, 0.2375, 0.771], ["O", 0.9365, 0.8107, 0.4971], ["Sn", 0.7536, 0.8899, 0.6344], ["Sn", 0.8717, 0.5937, 0.4897], ["O", 0.7799, 0.2493, 0.5897], ["O", 0.855, 0.0981, 0.2391], ["Sn", 0.733, 0.9408, 0.403], ["O", 0.513, 0.8906, 0.8497], ["O", 0.6606, 0.5764, 0.7321], ["O", 0.8779, 0.7584, 0.8239], ["O", 0.7567, 0.89, 0.7566], ["O", 0.4603, 0.6896, 0.7603], ["O", 0.485, 0.4866, 0.2607], ["O", 0.0253, 0.3026, 0.4163], ["O", 0.0458, 0.3111, 0.5249], ["O", 0.0548, 0.0067, 0.901], ["Sn", 0.9572, 0.5003, 0.7318], ["Sn", 0.75, 0.8078, 0.5142], ["Sn", 0.5361, 0.4999, 0.5626], ["O", 0.8214, 0.6032, 0.4203], ["O", 0.1528, 0.6024, 0.7545], ["Sn", 0.3466, 0.8425, 0.2934], ["Sn", 0.2446, 0.0207, 0.622], ["O", 0.2322, 0.9196, 0.2678], ["O", 0.5245, 0.6735, 0.5412], ["Sn", 0.8654, 0.5425, 0.3568], ["Sn", 0.6619, 0.634, 0.3038], ["Sn", 0.2131, 0.784, 0.5429], ["O", 0.7068, 0.0894, 0.7611], ["Sn", 0.3994, 0.9866, 0.8416], ["O", 0.1729, 0.1209, 0.499], ["O", 0.1592, 0.2384, 0.7223], ["Sn", 0.2542, 0.136, 0.7477], ["O", 0.1857, 0.1684, 0.6091], ["Sn", 0.5733, 0.8859, 0.7805], ["O", 0.6857, 0.5817, 0.5094], ["H", 0.2283, 0.5843, 0.3043], ["H", 0.4816, 0.5266, 0.2284], ["H", 0.9045, 0.8476, 0.225], ["H", 0.9755, 0.463, 0.2764], ["H", 0.1263, 0.7163, 0.8289], ["H", 0.9353, 0.2215, 0.8338], ["H", 0.3168, 0.0476, 0.9199], ["H", 0.0016, 0.054, 0.8954]]}, "definitions": "The barrier for holes is the channel's valence edge less the insulator's, and that for electrons is the insulator's conduction edge less the channel's. By our own rule, the glass's valence edge passes over one filled level for every 20 anions, which in oxides usually puts it 0.2 to 0.7 eV under the highest, and with nitrogen can put it further. Its conduction edge passes over up to as many empty levels that are spread over fewer than ten atoms.", "run_times": ["r²SCAN and HSE06 on the channel in our DFT code, 2 runs (3 to 12 atoms): 8 to 30 s each on 16 vCPUs (AMD EPYC, Intel Xeon).", "melt, quench and vibrations of the glass with PET-MAD, 6 runs (111 atoms): 838 to 2,584 s each on 4 vCPUs (AMD EPYC, Intel Xeon).", "r²SCAN relaxation of the glass in our DFT code, 6 runs (111 atoms): 96 to 337 s each on 16 vCPUs (AMD EPYC).", "levels of the glass in our DFT code, once with HSE06 and twice with dielectric-dependent PBE0, 6 runs (111 atoms): 281 to 1,157 s each on 16 vCPUs (AMD EPYC, Intel Xeon).", "melt and quench of the film with PET-MAD, 16 runs (132 atoms): 1,699 to 2,839 s each on 4 vCPUs (AMD EPYC).", "relaxation of the sheet on the film with PET-MAD and D3, 16 runs (168 atoms): 515 to 699 s each on 4 vCPUs (AMD EPYC).", "r²SCAN+rVV10 relaxation of the stack in our DFT code, 16 runs (168 atoms): 71 to 121 s each on 16 vCPUs (AMD EPYC, Intel Xeon)."]}